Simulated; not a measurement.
{"material": "amorphous Si₇₉B₂₁ oxynitride with 29% N", "nominal_atomic_percent": {"B": 7.91, "N": 18.08, "O": 44.26, "Si": 29.75}, "how_its_cells_were_made": "The learned potential PET-MAD-S 1.6 cooled 6 melts of about 100 atoms (starting temperature 3800 to 4500 K) at 110 to 120 K/ps, with its pressure corrected to DFT's, to 45% of their starting temperature, and then to 300 K in a few ps. VASP, in r²SCAN+rVV10 without spin, then relaxed each glass's atoms and volume at 0 K. Springs kept the hot anions from pairing. So fast a quench leaves more disorder than a real glass has, and the composition may really crystallise or unmix.", "caution": "Some of these results are doubtful; see the notes after them.", "cell": "Number 2 of 6. One cell's values scatter about the glass's.", "atoms_in_the_cell": {"B": 8, "N": 18, "O": 43, "Si": 29}, "structure": {"method": "A learned potential's quench, last relaxed in r²SCAN+rVV10 by our DFT code.", "cubic_cell_side_angstrom": 11.065, "positions_angstrom": {"B": [[10.06, 6.28, 7.31], [3.74, 6.35, 1.79], [10.49, 4.18, 9.34], [3.64, 2.06, 1.48], [3.79, 3.91, 2.6], [7.76, 4.55, 0.34], [5.42, 7.78, 0.42], [3.03, 2.11, 4.1]], "N": [[10.27, 9.86, 9.44], [4.14, 0.13, 9.17], [8.5, 3.17, 3.59], [4.23, 6.76, 5.19], [6.75, 7.55, 0.98], [10.73, 5.32, 6.37], [8.88, 7.72, 2.2], [1.4, 0.71, 9.5], [3.19, 2.68, 2.67], [0.48, 5.96, 0.77], [6.46, 9.01, 5.66], [4.26, 1.76, 0.43], [6.46, 6.89, 6.81], [10.69, 3.51, 1.94], [4.21, 5.16, 2.66], [10.28, 1.12, 3.19], [2.61, 6.85, 2.54], [2.2, 5.33, 5.03]], "O": [[4.15, 2.27, 4.84], [6.04, 2.3, 2.98], [7.01, 9.52, 3.1], [2.59, 5.27, 10.15], [10.1, 3.86, 10.58], [2.08, 7.21, 7.04], [5.81, 9.19, 8.31], [5.09, 5.02, 9.7], [7.13, 3.8, 1.24], [10.99, 0.36, 5.69], [8.75, 5.51, 0.8], [9.19, 2.86, 6.11], [10.48, 0.95, 0.2], [10.22, 9.51, 3.99], [8.37, 10.99, 4.91], [1.9, 1.59, 4.53], [5.78, 2.5, 9.4], [4.4, 6.9, 0.79], [0.41, 8.37, 2.0], [8.29, 8.78, 7.89], [0.78, 2.67, 6.68], [6.65, 2.54, 5.53], [0.19, 6.21, 3.55], [8.18, 1.43, 1.51], [7.5, 4.54, 10.11], [9.5, 10.18, 1.59], [7.68, 4.95, 5.46], [2.45, 9.49, 8.24], [10.45, 7.48, 7.85], [2.38, 0.6, 6.95], [0.23, 5.28, 9.18], [6.47, 7.08, 3.76], [5.76, 0.24, 4.55], [6.67, 4.28, 7.72], [3.79, 7.24, 8.92], [11.06, 3.69, 4.5], [10.07, 3.45, 8.32], [6.22, 0.06, 10.36], [1.37, 7.56, 9.72], [5.04, 8.82, 10.72], [9.0, 7.59, 10.22], [3.54, 5.09, 7.54], [8.79, 5.86, 7.71]], "Si": [[9.97, 11.06, 4.47], [9.66, 0.73, 1.58], [5.31, 9.98, 9.6], [7.49, 2.64, 2.33], [1.16, 6.06, 10.26], [3.04, 6.1, 6.36], [10.5, 3.59, 6.76], [8.41, 7.22, 0.59], [7.22, 7.99, 2.62], [10.04, 8.95, 2.47], [0.91, 6.85, 2.21], [5.67, 1.83, 4.49], [3.27, 6.08, 3.94], [5.07, 1.23, 10.12], [8.0, 3.38, 5.18], [10.41, 4.65, 0.89], [6.85, 8.53, 7.28], [10.2, 2.88, 3.33], [0.47, 5.23, 4.84], [2.37, 7.95, 8.48], [3.76, 5.63, 9.08], [7.41, 5.51, 6.96], [5.86, 7.4, 5.26], [2.52, 0.04, 8.52], [6.25, 4.01, 9.23], [9.58, 8.51, 8.88], [6.96, 10.22, 4.59], [1.24, 1.26, 6.04], [11.06, 0.08, 10.0]]}}, "density": {"method": "The volume that VASP's r²SCAN+rVV10 gave after the learned potential's quench.", "known_error": "It was 4% from the measured density (root mean square) in 45 oxide glasses and dense films.", "g_per_cm3": 2.26}, "thermal_conductivity": {"method": "Calculated by the harmonic theory of Allen and Feldman, in r²SCAN+rVV10 without spin, by our plane-wave PAW DFT code. That relaxed the cell's atoms again at its volume, to 0.003 eV/Å, and found its force constants by perturbation theory, at 500 eV and Γ. They were interpolated to 4×4×4 wavevectors, with the long-ranged forces of the Born charges. A mode's diffusivity sums its couplings to the others by the heat flux, and we gave that sum's delta function a Gaussian's standard deviation of 1.7 meV, which is four spacings of the lower half of the modes. The modes have Bose–Einstein statistics, and the structure is frozen at every temperature. Anharmonicity, the long free paths of sound waves, any electrons' heat and a film's interfaces are left out.", "known_error": "It usually reads low, and it failed its check on films. For about 55 bulk oxide glasses at room temperature, it gave a median 0.8 of the measured value, and 0.65 to 1.1 for eight in ten. About a quarter of those were measured as diffusivities, which we multiplied by our own heat capacities. For 19 oxide and nitride films the median was 0.8 too, but that range was 0.5 to 1.6, and it predicted the changes between one laboratory's films no better than assuming none. In–Zn and In–Ga–Zn oxides read 0.45 to 0.75, and no oxide of Hf or Zr could be checked. Other temperatures are nearly unchecked, and the cold values can be much lower still, as Si₃N₄'s was at 100 K.", "at_300_k_w_per_m_k": 0.921, "along_x_y_and_z_at_300_k_w_per_m_k": [0.763, 0.924, 1.08], "by_temperature_w_per_m_k": {"100 K": 0.43, "150 K": 0.613, "200 K": 0.747, "250 K": 0.846, "300 K": 0.921, "400 K": 1.03, "500 K": 1.09, "600 K": 1.13}}, "dielectric_response": {"method": "Perturbation theory in r²SCAN+rVV10 by our DFT code, on a shifted 2×2×2 mesh, with the ions' part from the harmonic modes at Γ. One soft mode can dominate that part in a cell.", "known_error": "These weren't themselves checked against measurements. In 356 oxide cells both constants were a median 2% above those of a method in VASP, whose static constant erred by about 25% against measured oxides. That one was 1.6 to 1.8 times too high for five of nine films with much La or Zr, and only 0.4 to 0.6 of the four highest measured constants, those of Nb₂O₅, SrTa₂O₆, LaLuO₃ and a bismuth borate.", "electronic_dielectric_constant": 2.54, "static_dielectric_constant": 4.62, "mean_born_charges_e": {"B": 2.12, "N": -1.97, "O": -1.71, "Si": 3.18}}, "notes_on_the_results": {"caution": ["In this cell, as last relaxed in r²SCAN+rVV10 by our DFT code, boron has only two neighbours within 2 Å at 2 of 8 sites. The learned potential's fast quench often leaves such atoms, which a real glass needn't have. In r²SCAN+rVV10, cells with them typically have a harmonic mode at 1,800 to 2,100 cm⁻¹, which cells without them lack."]}, "run_times": ["r²SCAN+rVV10 relaxation, perturbation theory with a field and Allen–Feldman sums in our DFT code (98 atoms): 374 s on 16 vCPUs (AMD EPYC)."]}